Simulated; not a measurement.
{"material": "HfO2 with La on 3.12% of the cation sites and F on 1.56% of the anion sites, stress-free", "wanted": "its permittivity, stiffness and piezoelectric constants", "series": ["Fluorite oxides with 1 La on cation sites and 1 F on anion sites, in a cell of 32 formula units, stress-free: the host changes", "HfO2 with 1 X on cation sites and 1 F on anion sites, in a cell of 32 formula units, stress-free: the element X changes", "HfO2 with 1 La on cation sites and 1 X on anion sites, in a cell of 32 formula units, stress-free: the element X changes", "HfO2 with n La on cation sites and n F on anion sites, in a cell of 32 formula units, stress-free: the number n changes"], "method": "Plane-wave PAW DFT in our DFT code, at 0 K, in a neutral periodic cell of 32 formula units, Hf31LaO63F, with a smooth cutoff centred at 570 eV (510 in HSE06). Structures were searched with the learned potential PET-MAD, and relaxed on the forces of r²SCAN+rVV10. The cations are in one fixed quasi-random arrangement. Vacancies and guest anions are on the lowest sites that a search of each stress-free phase found. The search for the tetragonal phase leans against forms in which Hf and Zr lose their eighth bond, so such a form can lie lower. The cell's edges are relaxed and its angles held, but for the monoclinic one. Values in r²SCAN, PBEsol, LDA and HSE06 are each relaxed again in that functional, on its own lattice. Gaps are between the last filled and the first empty level on four k-points that include Γ, after a search for lower electronic states. Optical permittivities and Born charges are by perturbation theory, on k-points that our DFT code refines. The ions' harmonic response, the stiffness and the Berry phases are by finite differences on the k-point (¼, ¼, ¼), and in HSE06 on those four points.", "definitions": "Permittivities are relative and at fixed strain, stiffnesses are at fixed field, and piezoelectric constants are the proper ones. All are those of one domain, with no part from moving walls, hopping defects or a change of phase. Axes 1, 2 and 3 are x, y and z, which lie along or near each cell's a, b and c. In the polar phase a is the long axis, and c points along the polarisation as counted from the fluorite structure. The tetragonal phase has a cell like the fluorite's, and its fourfold axis is that of its largest shift, which is usually a. d33f is along c, with the plane across it clamped. A mean is a third of the trace. The effective polar frequency is that at which one vibration with all the Born charges' strength would give the ions' part of the permittivity. The shifts are means along axis 3, for a field or a strain along it, and linearity is tested only there. Coordinations are Hoppe's effective ones.", "known_errors": ["Mean errors of r²SCAN+rVV10 against measurements at room temperature, with marks that were set beforehand: monoclinic and polar fluorites' static permittivity, 17% on 4 values (mark 25%); bulk yttria-stabilised zirconia's static permittivity, 21% on 4 values (mark 20%) and 44% on 1 change with doping, which misses; doped tetragonal and cubic films' static permittivity, 41% on 6 values (mark 25%), which misses; yttria-stabilised zirconia's optical permittivity, 9% on 1 value (mark 10%).", "For HfO2 and its alloys alone, the sizes were off by these amounts: static permittivity −31 to +145% (8 values).", "For ZrO2 and its alloys alone, the sizes were off by these amounts: static permittivity −11 to +27% (6 values); optical permittivity +9% (1 value).", "Laboratories differ by up to about half on these permittivities. Stiffnesses, piezoelectric constants, strained films and uncompensated vacancies weren't checked against measurements.", "Against denser k-meshes, in one or two doped cells, the semilocal permittivities, stiffnesses and e33 moved by 0.2% at most, and the shears' e by under 2%, but the one k-point splits tetragonal HfO2's two equal principal values by up to 6%.", "In 16 polar cells VASP, along our DFT code's patterns of shifts, differed on average by 2.9% in the ions' part of ε33, 3.7% in e33 and 0.6% in C33.", "In 3 doped hafnias, the standard deviation between two or three quasi-random arrangements was 0 to 2% in the monoclinic phase's mean static permittivity, 1 to 5% in the polar one's, 18 to 39% in the tetragonal one's and 7 to 43% in e33.", "In 5 doped zirconias, the standard deviation between two or three quasi-random arrangements was 0 to 1% in the monoclinic phase's mean static permittivity, 1 to 10% in the polar one's, 2 to 7% in the tetragonal one's and 3 to 32% in e33."], "doubts": ["Some of these results are doubtful; see the notes after them."], "phases": {"polar orthorhombic (Pca2₁)": {"mean_static_permittivity": {"r²SCAN+rVV10": 21.3, "r²SCAN": 22.0, "PBEsol": 22.6, "LDA": 21.4, "HSE06": 21.2}, "static_permittivity_11_22_33": {"r²SCAN+rVV10": [19.1, 23.0, 21.7], "r²SCAN": [19.6, 23.9, 22.5], "PBEsol": [20.3, 24.9, 22.6], "LDA": [19.4, 23.6, 21.3], "HSE06": [18.8, 22.8, 21.9]}, "mean_optical_permittivity": {"r²SCAN+rVV10": 4.7, "r²SCAN": 4.67, "PBEsol": 5.1, "LDA": 5.12, "HSE06": 4.39}, "e33_C_per_m2": {"r²SCAN+rVV10": -1.44, "r²SCAN": -1.31, "PBEsol": -1.37, "LDA": -1.51, "HSE06": -1.33}, "e31_C_per_m2": {"r²SCAN+rVV10": -1.57, "r²SCAN": -1.83, "PBEsol": -1.53, "LDA": -1.26, "HSE06": -1.87}, "e32_C_per_m2": {"r²SCAN+rVV10": -1.4, "r²SCAN": -1.4, "PBEsol": -1.35, "LDA": -1.31, "HSE06": -1.36}, "e15_C_per_m2": {"r²SCAN+rVV10": -0.22, "r²SCAN": -0.28, "PBEsol": -0.21, "LDA": -0.14, "HSE06": -0.3}, "e24_C_per_m2": {"r²SCAN+rVV10": 0.63, "r²SCAN": 0.62, "PBEsol": 0.67, "LDA": 0.7, "HSE06": 0.53}, "d33_pm_per_V": {"r²SCAN+rVV10": -2.4, "r²SCAN": -1.8, "PBEsol": -2.3, "LDA": -2.8, "HSE06": -1.8}, "d31_pm_per_V": {"r²SCAN+rVV10": -2.6, "r²SCAN": -3.8, "PBEsol": -2.7, "LDA": -1.5, "HSE06": -4.1}, "d32_pm_per_V": {"r²SCAN+rVV10": -1.7, "r²SCAN": -1.5, "PBEsol": -1.7, "LDA": -1.6, "HSE06": -1.3}, "d15_pm_per_V": {"r²SCAN+rVV10": -2.3, "r²SCAN": -3.1, "PBEsol": -2.4, "LDA": -1.4, "HSE06": -3.4}, "d24_pm_per_V": {"r²SCAN+rVV10": 6.6, "r²SCAN": 6.6, "PBEsol": 7.6, "LDA": 7.5, "HSE06": 5.6}, "d33f_pm_per_V": {"r²SCAN+rVV10": -3.72, "r²SCAN": -3.36, "PBEsol": -3.67, "LDA": -3.92, "HSE06": -3.34}, "C11_C22_C33_GPa": {"r²SCAN+rVV10": [396, 406, 390], "r²SCAN": [372, 404, 393], "PBEsol": [379, 388, 375], "LDA": [416, 407, 387], "HSE06": [366, 410, 399]}, "C23_C13_C12_GPa": {"r²SCAN+rVV10": [134, 117, 156], "r²SCAN": [133, 109, 145], "PBEsol": [131, 116, 151], "LDA": [141, 132, 170], "HSE06": [133, 105, 142]}, "C44_C55_C66_GPa": {"r²SCAN+rVV10": [95, 96, 135], "r²SCAN": [93, 89, 130], "PBEsol": [88, 89, 127], "LDA": [93, 98, 137], "HSE06": [96, 88, 130]}, "Hill_bulk_and_shear_moduli_GPa": {"r²SCAN+rVV10": [223, 116], "r²SCAN": [215, 113], "PBEsol": [215, 109], "LDA": [232, 115], "HSE06": [214, 114]}, "gap_eV": {"r²SCAN+rVV10": 4.86, "r²SCAN": 4.87, "PBEsol": 4.28, "LDA": 4.25, "HSE06": 6.03}, "lattice_constants_A": {"r²SCAN+rVV10": [5.245, 5.044, 5.067], "r²SCAN": [5.262, 5.055, 5.083], "PBEsol": [5.242, 5.042, 5.065], "LDA": [5.195, 5.002, 5.02], "HSE06": [5.26, 5.059, 5.085]}, "what_explains_them_in_r²SCAN+rVV10": {"volume_per_cation_site_A3": 33.51, "density_g_per_cm3": 10.373, "by_element": {"La": {"coordination": 6.8, "bond_A": 2.354, "bader_charge_e": 2.16, "mean_born_charge_e": 4.32, "shift_against_O_pm_per_MV_per_cm": 0.94, "shift_against_O_pm_per_percent_of_strain": -2.42}, "Hf": {"coordination": 6.8, "bond_A": 2.134, "bader_charge_e": 2.73, "mean_born_charge_e": 5.19, "shift_against_O_pm_per_MV_per_cm": 0.69, "shift_against_O_pm_per_percent_of_strain": -1.01}, "O": {"coordination": 3.4, "bond_A": 2.135, "bader_charge_e": -1.37, "mean_born_charge_e": -2.6}, "F": {"coordination": 2.6, "bond_A": 2.199, "bader_charge_e": -0.81, "mean_born_charge_e": -1.58, "shift_against_O_pm_per_MV_per_cm": -0.37, "shift_against_O_pm_per_percent_of_strain": 1.37}}, "largest_shear_stress_that_the_held_shape_leaves_GPa": 0.2, "anions'_mean_polar_shift_A": 0.287, "vacancies'_and_guest_anions'_sites": [{"what": "F", "bonded_sites": ["Hf", "Hf", "La"], "nearest_dopant_A": 2.1}], "effective_polar_frequency_per_cm": 305, "ions'_part_of_the_permittivity_33": {"linear": 17.1, "between fields of ±1 MV/cm": 17.1}, "with_the_ions_clamped": {"e33_C_per_m2": 0.6, "C33_GPa": 444}, "ions'_part_of_e33_C_per_m2": {"linear": -2.05, "between strains of ±0.5%": -2.05}}}, "tetragonal (P4₂/nmc)": {"mean_static_permittivity": {"r²SCAN+rVV10": 50.1, "r²SCAN": 44.2, "PBEsol": 49.0, "LDA": 42.7, "HSE06": 34.4}, "static_permittivity's_principal_values": {"r²SCAN+rVV10": [18.6, 52.3, 79.3], "r²SCAN": [18.3, 53.0, 61.4], "PBEsol": [19.9, 51.4, 75.5], "LDA": [20.0, 48.7, 59.5], "HSE06": [18.2, 39.1, 45.7]}, "mean_optical_permittivity": {"r²SCAN+rVV10": 4.71, "r²SCAN": 4.65, "PBEsol": 5.11, "LDA": 5.15, "HSE06": 4.37}, "Hill_bulk_and_shear_moduli_GPa": {"r²SCAN+rVV10": [190, 60]}, "gap_eV": {"r²SCAN+rVV10": 5.02, "r²SCAN": 5.07, "PBEsol": 4.41, "LDA": 4.37, "HSE06": 6.28}, "lattice_constants_A": {"r²SCAN+rVV10": [5.191, 5.081, 5.08], "r²SCAN": [5.239, 5.099, 5.089], "PBEsol": [5.183, 5.081, 5.078], "LDA": [5.12, 5.038, 5.038], "HSE06": [5.235, 5.108, 5.091]}, "share_of_Hf_and_Zr_with_eight_bonds_of_those_that_vacancies_allow": {"r²SCAN+rVV10": 0.71, "r²SCAN": 0.48, "PBEsol": 0.68, "LDA": 0.71, "HSE06": 0.42}, "what_explains_them_in_r²SCAN+rVV10": {"volume_per_cation_site_A3": 33.5, "density_g_per_cm3": 10.377, "by_element": {"La": {"coordination": 7.7, "bond_A": 2.408, "bader_charge_e": 2.15, "mean_born_charge_e": 4.2, "shift_against_O_pm_per_MV_per_cm": 2.8}, "Hf": {"coordination": 6.5, "bond_A": 2.133, "bader_charge_e": 2.74, "mean_born_charge_e": 5.23, "shift_against_O_pm_per_MV_per_cm": 2.87}, "O": {"coordination": 3.3, "bond_A": 2.138, "bader_charge_e": -1.37, "mean_born_charge_e": -2.62}, "F": {"coordination": 2.7, "bond_A": 2.203, "bader_charge_e": -0.81, "mean_born_charge_e": -1.56, "shift_against_O_pm_per_MV_per_cm": 1.21}}, "largest_shear_stress_that_the_held_shape_leaves_GPa": 0.5, "anions'_mean_tetragonal_shift_along_a_b_c_A": [0.28, 0.03, 0.04], "vacancies'_and_guest_anions'_sites": [{"what": "F", "bonded_sites": ["Hf", "Hf", "Hf", "Hf"], "nearest_dopant_A": 4.3}], "effective_polar_frequency_per_cm": 184, "ions'_part_of_the_permittivity_33": {"linear": 66.7, "between fields of ±1 MV/cm": 68.7}}}, "monoclinic (P2₁/c)": {"mean_static_permittivity": {"r²SCAN+rVV10": 17.6, "r²SCAN": 18.0, "PBEsol": 18.5, "LDA": 17.6, "HSE06": 17.3}, "static_permittivity's_principal_values": {"r²SCAN+rVV10": [14.4, 18.4, 19.9], "r²SCAN": [14.8, 18.7, 20.3], "PBEsol": [15.2, 19.2, 21.0], "LDA": [14.4, 18.4, 20.1], "HSE06": [14.6, 17.8, 19.4]}, "mean_optical_permittivity": {"r²SCAN+rVV10": 4.55, "r²SCAN": 4.52, "PBEsol": 4.92, "LDA": 4.95, "HSE06": 4.24}, "Hill_bulk_and_shear_moduli_GPa": {"r²SCAN+rVV10": [181, 99]}, "gap_eV": {"r²SCAN+rVV10": 4.6, "r²SCAN": 4.61, "PBEsol": 3.99, "LDA": 3.96, "HSE06": 5.74}, "lattice_constants_A": {"r²SCAN+rVV10": [5.274, 5.115, 5.201], "r²SCAN": [5.312, 5.139, 5.198], "PBEsol": [5.287, 5.122, 5.193], "LDA": [5.229, 5.074, 5.156], "HSE06": [5.322, 5.153, 5.19]}, "what_explains_them_in_r²SCAN+rVV10": {"angles_deg": [90.0, 90.0, 99.0], "volume_per_cation_site_A3": 34.64, "density_g_per_cm3": 10.034, "by_element": {"La": {"coordination": 6.8, "bond_A": 2.34, "bader_charge_e": 2.15, "mean_born_charge_e": 4.3, "shift_against_O_pm_per_MV_per_cm": 0.55}, "Hf": {"coordination": 6.7, "bond_A": 2.128, "bader_charge_e": 2.72, "mean_born_charge_e": 5.13, "shift_against_O_pm_per_MV_per_cm": 0.51}, "O": {"coordination": 3.4, "bond_A": 2.132, "bader_charge_e": -1.36, "mean_born_charge_e": -2.57}, "F": {"coordination": 2.8, "bond_A": 2.187, "bader_charge_e": -0.8, "mean_born_charge_e": -1.56, "shift_against_O_pm_per_MV_per_cm": -0.04}}, "largest_shear_stress_that_the_held_shape_leaves_GPa": 0.6, "vacancies'_and_guest_anions'_sites": [{"what": "F", "bonded_sites": ["Hf", "Hf", "La"], "nearest_dopant_A": 2.0}], "effective_polar_frequency_per_cm": 339, "ions'_part_of_the_permittivity_33": {"linear": 13.7, "between fields of ±1 MV/cm": 13.7}}}}, "changes": {"from": "HfO2, stress-free", "the polar phase's mean static permittivity": {"r²SCAN+rVV10": 0.4, "r²SCAN": 0.4, "PBEsol": 0.3, "LDA": 0.3, "HSE06": 0.4, "methods_agree_on_the_sign": "yes"}, "the polar phase's e33, in C/m²": {"r²SCAN+rVV10": -0.04, "r²SCAN": -0.04, "PBEsol": -0.03, "LDA": -0.04, "HSE06": -0.03, "methods_agree_on_the_sign": "yes"}, "the polar phase's d33 with its plane clamped, in pm/V": {"r²SCAN+rVV10": -0.3, "r²SCAN": -0.26, "PBEsol": -0.25, "LDA": -0.28, "HSE06": -0.23, "methods_agree_on_the_sign": "yes"}, "the tetragonal phase's mean static permittivity": {"r²SCAN+rVV10": -29.5, "r²SCAN": -77.9, "PBEsol": -36.4, "LDA": -13.5, "HSE06": -46.9, "methods_agree_on_the_sign": "yes"}, "the monoclinic phase's mean static permittivity": {"r²SCAN+rVV10": 0.3, "r²SCAN": 0.4, "PBEsol": 0.3, "LDA": 0.1, "HSE06": 0.3, "methods_agree_on_the_sign": "too close to tell"}}, "r²SCAN+rVV10_structure_of_the_polar_phase": {"cell_A": [[10.491, 0.0, 0.0], [0.0, 10.088, 0.0], [0.0, 0.0, 10.134]], "fractional_positions": {"La": "0.9979 0.9979 0.9955", "Hf": "0.9842 0.9905 0.4996; 0.0156 0.7542 0.7472; 0.0160 0.7574 0.2476; 0.9837 0.4908 0.0004; 0.9836 0.4902 0.4998; 0.0166 0.2600 0.7467; 0.0165 0.2624 0.2547; 0.7637 0.9901 0.7451; 0.7630 0.9834 0.2612; 0.7347 0.7604 0.0006; 0.7334 0.7563 0.5020; 0.7663 0.4920 0.7483; 0.7663 0.4927 0.2501; 0.7248 0.2732 0.9972; 0.7324 0.2573 0.4979; 0.4839 0.9930 0.9999; 0.4819 0.9901 0.5018; 0.5167 0.7576 0.7518; 0.5160 0.7585 0.2492; 0.4812 0.4944 0.0012; 0.4841 0.4905 0.5006; 0.5156 0.2567 0.7498; 0.5151 0.2580 0.2505; 0.2666 0.9882 0.7499; 0.2680 0.9904 0.2512; 0.2375 0.7539 0.9970; 0.2326 0.7575 0.4991; 0.2668 0.4887 0.7490; 0.2667 0.4921 0.2540; 0.2338 0.2644 0.0037; 0.2345 0.2570 0.4993", "O": "0.8611 0.8495 0.8670; 0.8827 0.8536 0.6229; 0.8676 0.8527 0.3788; 0.8720 0.8505 0.1326; 0.9341 0.5856 0.8165; 0.8164 0.5882 0.5688; 0.9344 0.5878 0.3180; 0.8146 0.5872 0.0670; 0.8654 0.3544 0.8745; 0.8824 0.3538 0.6233; 0.8657 0.3564 0.3756; 0.8775 0.3538 0.1257; 0.9249 0.0933 0.7925; 0.8104 0.0835 0.5552; 0.9333 0.0874 0.3104; 0.6163 0.8947 0.8756; 0.6305 0.8921 0.6243; 0.6165 0.8935 0.3769; 0.6334 0.9004 0.1257; 0.6821 0.6580 0.8187; 0.5666 0.6579 0.5708; 0.6845 0.6614 0.3194; 0.5662 0.6629 0.0691; 0.6156 0.3965 0.8751; 0.6330 0.3926 0.6253; 0.6165 0.3940 0.3747; 0.6282 0.4005 0.1254; 0.6807 0.1588 0.8242; 0.5658 0.1581 0.5713; 0.6823 0.1603 0.3167; 0.5634 0.1655 0.0677; 0.3706 0.8541 0.8756; 0.3822 0.8530 0.6254; 0.3667 0.8544 0.3754; 0.3888 0.8577 0.1247; 0.4324 0.5898 0.8215; 0.3163 0.5880 0.5684; 0.4352 0.5904 0.3205; 0.3181 0.5902 0.0734; 0.3674 0.3548 0.8746; 0.3840 0.3532 0.6243; 0.3675 0.3546 0.3755; 0.3810 0.3559 0.1260; 0.4311 0.0894 0.8184; 0.3156 0.0884 0.5699; 0.4346 0.0893 0.3213; 0.3125 0.0894 0.0693; 0.1291 0.8798 0.8632; 0.1320 0.8949 0.6207; 0.1153 0.8946 0.3736; 0.1473 0.8798 0.1314; 0.1829 0.6512 0.8190; 0.0660 0.6586 0.5685; 0.1824 0.6589 0.3215; 0.0619 0.6640 0.0632; 0.1175 0.3923 0.8762; 0.1337 0.3930 0.6254; 0.1184 0.3952 0.3782; 0.1319 0.4097 0.1286; 0.1757 0.1513 0.8284; 0.0655 0.1620 0.5650; 0.1841 0.1601 0.3203; 0.0680 0.1871 0.0779", "F": "0.8004 0.0983 0.0766"}}, "notes_on_the_results": {"doubts": ["In every method the tetragonal cell has distorted with the cell's own period, and only 42 to 71% of the Hf and Zr that could have eight bonds keep them. That can halve its permittivity."]}, "run_times": ["one phase's search with PET-MAD, and its r²SCAN+rVV10 relaxations in our DFT code, 6 runs (96 atoms): 689 to 2,572 s each on 8 vCPUs (AMD EPYC, Intel Xeon).", "r²SCAN+rVV10 relaxations and responses to fields and strains, for 3 phases, in our DFT code (96 atoms): 3,088 s on 16 vCPUs (AMD EPYC).", "the phases relaxed again in r²SCAN, in our DFT code, with steps from PET-MAD (96 atoms): 427 s on 8 vCPUs (Intel Xeon).", "r²SCAN relaxations and responses to fields and strains, for 3 phases, in our DFT code (96 atoms): 3,246 s on 16 vCPUs (Intel Xeon).", "the phases relaxed again in PBEsol, in our DFT code, with steps from PET-MAD (96 atoms): 241 s on 8 vCPUs (Intel Xeon).", "PBEsol relaxations and responses to fields and strains, for 3 phases, in our DFT code (96 atoms): 2,710 s on 16 vCPUs (Intel Xeon Platinum 8488C).", "the phases relaxed again in LDA, in our DFT code, with steps from PET-MAD (96 atoms): 161 s on 8 vCPUs (AMD EPYC).", "LDA relaxations and responses to fields and strains, for 3 phases, in our DFT code (96 atoms): 1,800 s on 16 vCPUs (AMD EPYC).", "HSE06 relaxations and responses to fields and strains, for 3 phases, in our DFT code (96 atoms): 26,270 s on 16 vCPUs (Intel Xeon 6975P-C)."]}